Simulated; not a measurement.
{"formula": "Ni2FeGeO6", "space_group": "P1", "property": "electronic permittivity and Born charges", "method": {"name": "HSE06 perturbation theory, with the ions held, on the structure from r²SCAN+U (U = 2.4 eV on Ni and 2.5 eV on Fe), in its magnetic order", "program": "dft", "known_error": "In our tests of HSE06 on 15 magnetic insulators, beside four in which it gave no value or didn't finish, the electronic permittivity was typically 6% from the measured one, and no crystal's mean error was much over 10%, except in two compounds of Eu, whose values were 20 and 51% too high."}, "notes": ["The indices and the reflectance, at normal incidence, hold well below the gap and above the vibrations, and the polarisability is by Clausius and Mossotti's relation. A single permittivity is a mean over directions, and the single index and the reflectance follow from the mean electronic permittivity. The principal indices are listed lowest first, and the birefringence is their spread.", "Tensors have x along a and y in the plane of a and b, and a Born tensor is that of the atom at its site's listed position, with a row for each direction of the field. An element's sites are numbered in the structure's order.", "The structure's stability wasn't tested in HSE06.", "The remaining notes are on the crystal's structure and ground state.", "In our tests on oxides, the gap in r²SCAN with a U missed measured ones by 0.5 eV on average, and was about as often too wide as too narrow.", "r²SCAN+U can choose the wrong magnetic order, or give one to a crystal that really has none."], "caution": "Some of these results are doubtful; see the notes after them.", "structure": {"cell": {"a": 4.903, "b": 4.94, "c": 5.297, "alpha": 62.76, "beta": 89.77, "gamma": 61.31}, "sites": [["Ni", "1a", 0, 0, 0], ["Ni", "1a", 0.4908, 0.0209, 0.4693], ["Fe", "1a", 0.2074, 0.5914, 0.6063], ["Ge", "1a", 0.6923, 0.6103, 0.0765], ["O", "1a", 0.0664, 0.1421, 0.2629], ["O", "1a", 0.2937, 0.1032, 0.7978], ["O", "1a", 0.4214, 0.5109, 0.2845], ["O", "1a", 0.5954, 0.512, 0.7916], ["O", "1a", 0.798, 0.797, 0.2692], ["O", "1a", 0.9008, 0.8094, 0.7978]], "relaxed_in": "r²SCAN+U (U = 2.4 eV on Ni and 2.5 eV on Fe)", "starting_structure": "a calculated one from the Alexandria database"}, "values": {"electronic_permittivity": 5.88, "refractive_index": 2.42, "principal_refractive_indices": [2.246, 2.458, 2.56], "birefringence": 0.314, "reflectance_below_the_gap": 0.173, "electronic_polarisability_Å3_per_formula_unit": 14.2, "electronic_permittivity_tensor": [[6.35, 0.43, -0.16], [0.43, 5.62, 0.46], [-0.16, 0.46, 5.67]], "born_charges_e": [{"site": "Ni1", "mean": 2.45, "tensor": [[2.71, 0.23, 0.07], [0.17, 2.45, 0.03], [-0.12, 0.02, 2.19]]}, {"site": "Ni2", "mean": 2.08, "tensor": [[2.07, -0.08, -0.1], [0.17, 1.93, 0.08], [0.02, 0.03, 2.26]]}, {"site": "Fe", "mean": 3.94, "tensor": [[3.81, 0.3, -0.12], [0.09, 3.8, 0.29], [-0.07, -0.03, 4.22]]}, {"site": "Ge", "mean": 4.36, "tensor": [[4.75, 0.56, 0.07], [-0.5, 4.72, -0.41], [-0.09, 0.06, 3.6]]}, {"site": "O1", "mean": -2.04, "tensor": [[-1.51, -0.27, -0.53], [-0.1, -2.63, 0.09], [-0.53, 0.19, -1.99]]}, {"site": "O2", "mean": -2.28, "tensor": [[-2.55, -0.23, 0.83], [0.02, -2.24, 0.58], [0.79, 0.74, -2.04]]}, {"site": "O3", "mean": -2.2, "tensor": [[-2.2, 0.24, 0.5], [0.36, -2.13, 0.07], [0.7, 0.12, -2.28]]}, {"site": "O4", "mean": -2.25, "tensor": [[-2.53, -0.25, -0.55], [-0.22, -2.12, 0.16], [-0.78, 0.06, -2.11]]}, {"site": "O5", "mean": -1.96, "tensor": [[-2.31, -0.23, -0.01], [-0.11, -1.59, -0.26], [0.08, -0.31, -1.97]]}, {"site": "O6", "mean": -2.1, "tensor": [[-2.24, -0.26, -0.17], [0.13, -2.18, -0.64], [-0.01, -0.88, -1.88]]}]}, "ground_state": {"method": "r²SCAN+U", "program": "dft", "energy_above_hull_meV_per_atom": 69, "magnetic_order": "antiferromagnetic"}, "notes_on_the_results": {"notes": ["Where the gap without exact exchange is narrow or closed, as it is here, HSE06's electronic permittivity can be far off."]}, "run_times": {"this_property": ["HSE06 single point (20 atoms, 48 k-points, spin-polarised): 13 min on 16 vCPUs (Intel Xeon).", "HSE06 DFPT permittivity and Born charges with their ground state (20 atoms, 48 k-points, further k-points of its own for the field's response, spin-polarised): 17 min on 32 vCPUs (Intel Xeon).", "Together these used 12 vCPU-hours."]}}